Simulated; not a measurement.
{"formula": "Zr3Cu8", "space_group": "Pnma", "property": "orbital make-up of the electronic states", "method": {"name": "r²SCAN, with Löwdin's projections of the states", "program": "our DFT code", "known_error": "In our tests on 61 crystals, our DFT code and VASP agreed within 0.05 eV on a centre and 1 point on a share nine times in ten, but another choice of orbitals often changes a share by 10 to 60% of itself, and typically moves a centre by 0.1 eV, or by 0.3 for an early metal's d and 0.7 for a metal's p."}, "notes": ["Our DFT code projects the states on free atoms' orbitals, made orthogonal by Löwdin's method, and our own script averages over energy, so counts and shares are approximate.", "A shell's centre is the mean energy of the middle 80% of its filled states, over all its element's atoms, and its marks are the means around their 10% and 90% points. Its count includes its share of the bonds, so a formally empty shell has one too.", "Energies are from the Fermi level, and states are counted down to −12 eV, or −17 for Zr 4d. A shell may have gaps between its marks, so its centre is a mean and needn't be a level. Weight in a distant band can pull a mark far out, and the centre too.", "Densities of states are of both spins, and are converged to about 5%, except beside narrow peaks and in dips. Those at the Fermi level are averaged over about 0.1 eV, so beside a steep edge they take in its tail.", "The rest of the states lies in shells that aren't named, such as most elements' outer s, or in no orbital, as between the atoms. Most metals' empty p shells aren't projected on, so their neighbours' counts and shares take in part of that weight."], "values": {"filled_shells": {"Zr 4d": {"electrons_per_atom": 3.3, "centre_eV": -2.23, "lower_mark_eV": -5.1, "upper_mark_eV": -0.2}, "Cu 3d": {"electrons_per_atom": 9.7, "centre_eV": -3.37, "lower_mark_eV": -4.5, "upper_mark_eV": -2.2}}, "states_at_the_fermi_level_per_eV_per_atom": 0.59, "mean_states_per_eV_per_atom_in_ranges_from_the_fermi_level": {"−1.5 to 0 eV": 0.56, "−0.3 to 0 eV": 0.65, "0 to 0.3 eV": 0.61, "0 to 1.5 eV": 0.54}, "shares_at_the_fermi_level_percent": {"Zr 4d": 60, "Cu 3d": 15, "the rest": 25}, "states_at_the_fermi_level_per_eV_per_atom_of_its_element": {"Zr 4d": 1.29, "Cu 3d": 0.12}}, "structure": {"cell": {"a": 7.824, "b": 8.134, "c": 9.917}, "sites": [["Zr", "4c", 0.0385, 0.25, 0.0477], ["Zr", "8d", 0.0621, 0.5521, 0.6411], ["Cu", "4c", 0.1312, 0.25, 0.7658], ["Cu", "4c", 0.1766, 0.25, 0.5174], ["Cu", "4c", 0.2173, 0.25, 0.2757], ["Cu", "4c", 0.3839, 0.25, 0.8998], ["Cu", "8d", 0.1216, 0.5812, 0.1603], ["Cu", "8d", 0.1994, 0.4998, 0.9071]], "relaxed_in": "r²SCAN", "starting_structure": "a calculated one from the Materials Project"}, "ground_state": {"method": "r²SCAN", "program": "our DFT code", "energy_above_hull_meV_per_atom": 0, "magnetic_order": "none"}, "notes_on_the_results": {"notes": ["Within 1.5 eV of the Fermi level the density of states, per eV and atom and averaged over about 0.1 eV, is highest (0.65) at −0.15 eV. Within 1.5 eV of the Fermi level it is lowest (0.41) at +1.10 eV."]}, "run_times": {"this_property": ["Our DFT code, r²SCAN single point with density of states (44 atoms, 100 k-points, 504-point k-mesh for the density of states): 7.8 min on 16 vCPUs (AMD EPYC)."]}}